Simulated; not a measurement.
{"title": "CHF₃ breaking its C–F bond, on bare β-Ga₂O₃(010)", "sort": "an etchant's dissociation", "process": "chemical etching, by neutral molecules or atoms in a vacuum, with no ions, light or solvent", "equation": "the surface + CHF₃(g) → CF₂ (near the surface, with no covalent bond to it) + F (on 2 Ga) + H (on 1 O)", "notation": "A star marks an atom that is bound to the rest of the solid, a dot a dangling bond, and (g) one molecule or atom in the gas.", "surface": "bare β-Ga₂O₃(010).", "molecules": ["CHF₃, trifluoromethane"], "series": [{"series": "A molecule breaks one of its bonds on a bare surface (the surface: bare β-Ga₂O₃(010))", "what_changes": "the etchant", "here": "CHF₃"}, {"series": "A molecule breaks one of its bonds on a bare surface (the etchant: CHF₃)", "what_changes": "the surface and its site", "here": "bare β-Ga₂O₃(010)"}], "method": {"slab": "The slab was cut from the bulk crystal, with 6 planes, of which the lowest 2 are held. Its back is bare and relaxed. For this record DFT relaxed all but the 40 held atoms of the slab's 120 (Ga₄₈O₇₂), in a periodic cell of 11.59 by 12.21 Å at 104° (1.37 nm²) that is 25 Å high. The cell's sides and the held atoms' places were set beforehand, with our DFT code, another plane-wave PAW code.", "dft": "Plane-wave PAW DFT in VASP 6.6.1, with a cutoff of 500 eV, the Γ point alone, Gaussian smearing of 0.01 eV and a dipole correction. Each gas is one molecule in a box, at the same cutoff. The PAW datasets are VASP's C_GW_new, F_GW_new, Ga_d, H_GW and O_GW_new, whose projectors are applied in real space on slabs. Structures were converged on r²SCAN+rVV10's own forces, to 0.03 eV/Å unless a doubt says otherwise, by our optimiser, in which a learned potential only chooses the next point. Each energy is then a single point from a fresh start, with its total moment held at a whole number. Where a closed shell on a slab had orbitals that polarise easily, or a narrow gap, a start with opposed moments was tried too, and a triplet if that won, if the gap was narrow or, in r²SCAN+rVV10, if one atom had filled and empty levels close together. A molecule with a small gap was tried at other total moments. Other methods began from r²SCAN+rVV10's moments, and on a slab kept an open shell's total. The lowest state is given, and that search can miss a lower one. The values in HSE06-D3(BJ), rev-vdW-DF2 and RPBE are such single points on r²SCAN+rVV10's structures, and not those methods' own minima or saddles. RPBE has no dispersion term, so can put a state that dispersion binds, as it does a large adsorbed molecule, far too high. The values on a finer k-mesh are single points on the same structures. Short launches in RPBE start each run, seed its spins, and print the charges of r²SCAN+rVV10's orbitals, which they then hold still. Their energies and forces, of which VASP can warn, aren't used. HSE06's exact exchange is on VASP's coarser grid (PRECFOCK = Fast), which by an estimate puts about 1% of such cases off by 0.02 to 0.05 eV, or over 10% of a small value.", "search": "Paths were searched with the potential PET-MAD (PET-MAD-S 1.6, learned from r²SCAN without spin), with D3(BJ) added. From 16 choices of reacting atoms it relaxed 112 poses with the bonds half made, tried to climb from 22 of them to saddles, and drove the bonds from 10 other starts, and found 19 paths, repeats included. 4 of the lowest paths were then tried in DFT. The record gives one that runs downhill from the gas if there is one, and otherwise the lowest, preferring those without side reactions. Each saddle has a negative curvature in DFT, and was followed down on both sides. A lower path, or another reaction altogether, may exist. Any barrier between the gas and the path's start wasn't searched for in DFT. Beside those counts, a second search from 40 new starts, with another learned potential, offered DFT two further paths. The path that is given came from it. The lowest product was sought from poses of the whole gas, and then by 187 relaxations in another learned potential, with the fragments set down at random sites or as in like cases' products. DFT relaxed 4 of the forms that those searches gave. The times that are listed leave out those searches' runs on the potentials.", "zero_point_terms": "They are harmonic, from the vibrations of 13 atoms at and around the reacting bonds, with all the others held. DFT's are from central differences of 0.03 Å, which soften the turning of an X–H, so that a free H₂'s or HF's reads up to about 200i cm⁻¹. "}, "known_errors": ["This sort of step hasn't been checked against measurements. Where 17 saddles from the same search were set against experiments, mostly for small molecules on silicon and metals, r²SCAN+rVV10's energy from the gas was off by 0.38 eV on average (70% of their mean size), and too low in 16. These checks, and any counts of repeated searches, are from calculations in our DFT code, another code. The quickest 26 of 28 steps that were searched afresh in both codes had the same sort of outcome, though in one a search found only a part of the path. Their r²SCAN+rVV10 barriers and other energies differed by a mean 0.018 eV (under 2%), and by at most 0.05 eV but for two reaction energies (0.13 and 0.28 eV), whose searches probably found different products. The other 2 weren't compared.", "In a random 44 steps with a whole barrier, a harder search from another seed moved that by a mean 0.04 eV (3%), and lowered no highest saddle by over 0.05 eV, but in two it found only a barrier 0.3 or 0.5 eV (5 or 48%) higher. Of eight with a partial or stray path, it lowered one by 1.05 eV (75% of those barriers' mean). Of 11 with no barrier, it gave a saddle in one. ", "Energies are electronic ones, extrapolated to no smearing, with no zero-point, thermal or entropy terms and no spin–orbit coupling. They hold for this slab and coverage, and the slab's size wasn't varied for this case.", "The usual search tries only some starts, at nearby pairs of sites, so for a dissociation it can miss a much easier route, such as an attack from another side or by a farther atom."], "doubts": ["Some of these results are doubtful; see the notes after them."], "reacting_bonds": {"mechanism_searched": "One C–F bond parts. The halves were drawn towards open atoms of the surface, but are free to end anywhere, or to part further.", "site_and_mechanism": "with F drawn to Ga and C to O", "bonds_to_break": ["F123–C121"], "pairs_that_the_search_drew_together": ["Ga101–F123", "O115–C121"]}, "outcome": "One saddle was found on the path. At its highest saddle the molecule is also losing an H, so that isn't the saddle of the named bond's plain splitting. The lowest product found with no other bond of the gas parted is CHF₂ (on 1 O) + F (on 2 Ga). DFT also met a lower product, in which another of the gas's bonds is stretched by over a fifth, for a reaction energy of -2.93 eV in r²SCAN+rVV10.", "values": [{"quantity": "barrier", "definition": "The energy of the saddle less that of the path's start.", "eV": {"r²SCAN+rVV10": 0.76, "HSE06-D3(BJ)": 0.91, "rev-vdW-DF2": 0.74, "RPBE": 0.83, "r²SCAN+rVV10 on a finer k-mesh": 0.77}, "agreement": "The slab's 3 methods with dispersion span 0.17 eV, or 22% of r²SCAN+rVV10's value.", "zero_point_term_to_add_eV": {"r²SCAN+rVV10": -0.17}}, {"quantity": "saddle's energy from the gas", "definition": "The energy of the saddle less that of the reactants apart. It's negative where the saddle lies below the gas's level.", "eV": {"r²SCAN+rVV10": 0.06, "HSE06-D3(BJ)": 0.36, "rev-vdW-DF2": 0.23, "RPBE": 0.84, "r²SCAN+rVV10 on a finer k-mesh": 0.08}, "agreement": "The slab's 3 methods with dispersion agree on the sign, and span 0.30 eV. RPBE, without dispersion, has the same sign as r²SCAN+rVV10.", "zero_point_term_to_add_eV": {"r²SCAN+rVV10": -0.14}}, {"quantity": "reverse barrier", "definition": "The energy of the saddle less that of the path's end.", "eV": {"r²SCAN+rVV10": 0.32, "HSE06-D3(BJ)": 0.38, "rev-vdW-DF2": 0.26, "RPBE": 0.38, "r²SCAN+rVV10 on a finer k-mesh": 0.31}, "agreement": "The slab's 3 methods with dispersion span 0.12 eV, or 38% of r²SCAN+rVV10's value.", "zero_point_term_to_add_eV": {"r²SCAN+rVV10": -0.07}}, {"quantity": "adsorption energy", "definition": "The energy of the path's start less that of the reactants apart. It's negative where the gas binds, before it reacts. Only places near the reacting sites were searched.", "eV": {"r²SCAN+rVV10": -0.69, "HSE06-D3(BJ)": -0.55, "rev-vdW-DF2": -0.51, "RPBE": 0.0, "r²SCAN+rVV10 on a finer k-mesh": -0.69}, "agreement": "The slab's 3 methods with dispersion agree on the sign, and span 0.18 eV, or 26% of r²SCAN+rVV10's value.", "zero_point_term_to_add_eV": {"r²SCAN+rVV10": 0.02}}, {"quantity": "reaction energy", "definition": "The energy of the path's end less that of the reactants apart. It's negative where the step releases energy. The product is the minimum in which this path ends, and may not be the lowest.", "eV": {"r²SCAN+rVV10": -0.25, "HSE06-D3(BJ)": -0.02, "rev-vdW-DF2": -0.03, "RPBE": 0.46, "r²SCAN+rVV10 on a finer k-mesh": -0.23}, "agreement": "The slab's 3 methods with dispersion agree on the sign, and span 0.23 eV, or 92% of r²SCAN+rVV10's value. RPBE, without dispersion, has the opposite sign to r²SCAN+rVV10.", "zero_point_term_to_add_eV": {"r²SCAN+rVV10": -0.07}}, {"quantity": "reaction energy to the lowest product found", "definition": "The energy of the same bond's splitting, to the lowest product of a separate search over sites and conformers, which a learned potential proposed and DFT relaxed. No path to that product was calculated. This case's series take this value. In it C121 is bonded to H122, O110, F124 and F125; F123 is bonded to Ga101 and Ga103.", "eV": {"r²SCAN+rVV10": -2.72, "HSE06-D3(BJ)": -2.46, "rev-vdW-DF2": -2.3, "RPBE": -1.48, "r²SCAN+rVV10 on a finer k-mesh": -2.7}, "agreement": "The slab's 3 methods with dispersion agree on the sign, and span 0.42 eV, or 15% of r²SCAN+rVV10's value. RPBE, without dispersion, has the same sign as r²SCAN+rVV10."}], "rate_constants": {"about": "log₁₀ of rates in s⁻¹ over one saddle at one site, by harmonic transition-state theory. Each takes its method's energies, and r²SCAN+rVV10's quantum vibrations of the atoms that the zero-point terms cover, with those under 50 cm⁻¹ raised to that. The spread is that of the methods with dispersion. It isn't the whole error, since tunnelling, other paths, anharmonic motion and the other atoms' entropy are left out. None is given where a barrier is too low for the theory, or from a molecule that the method binds by under 3kT. They haven't been checked against measurements, and aren't rates of growth or etching.", "tables": [{"of": "From the gas over the saddle. It's for a free site and an ideal gas at 1 Torr, and holds while adsorbed molecules mostly desorb again. None is given where they would mostly fill the site.", "rates": [{"celsius": 25, "log10_per_second": {"r²SCAN+rVV10": 2.0, "HSE06-D3(BJ)": -3.0, "rev-vdW-DF2": -0.8, "RPBE": -11.1}, "spread_in_decades": 5.0}, {"celsius": 250, "log10_per_second": {"r²SCAN+rVV10": 1.9, "HSE06-D3(BJ)": -1.0, "rev-vdW-DF2": 0.2, "RPBE": -5.6}, "spread_in_decades": 2.9}, {"celsius": 600, "log10_per_second": {"r²SCAN+rVV10": 2.0, "HSE06-D3(BJ)": 0.3, "rev-vdW-DF2": 1.1, "RPBE": -2.4}, "spread_in_decades": 1.7}]}, {"of": "From the path's start over the saddle. The molecule can desorb instead, so this doesn't rank gases by how readily they react.", "rates": [{"celsius": 25, "log10_per_second": {"r²SCAN+rVV10": 2.2, "HSE06-D3(BJ)": -0.4, "rev-vdW-DF2": 2.4, "RPBE": null}, "spread_in_decades": 2.8}, {"celsius": 250, "log10_per_second": {"r²SCAN+rVV10": 6.6, "HSE06-D3(BJ)": 5.2, "rev-vdW-DF2": 6.8, "RPBE": null}, "spread_in_decades": 1.6}, {"celsius": 600, "log10_per_second": {"r²SCAN+rVV10": 9.0, "HSE06-D3(BJ)": 8.2, "rev-vdW-DF2": 9.1, "RPBE": null}, "spread_in_decades": 0.9}]}, {"of": "Backwards from the path's end over the saddle.", "rates": [{"celsius": 25, "log10_per_second": {"r²SCAN+rVV10": 8.0, "HSE06-D3(BJ)": 7.0, "rev-vdW-DF2": 8.9, "RPBE": 7.0}, "spread_in_decades": 1.9}, {"celsius": 250, "log10_per_second": {"r²SCAN+rVV10": 9.8, "HSE06-D3(BJ)": 9.2, "rev-vdW-DF2": 10.3, "RPBE": 9.2}, "spread_in_decades": 1.1}, {"celsius": 600, "log10_per_second": {"r²SCAN+rVV10": 10.7, "HSE06-D3(BJ)": 10.4, "rev-vdW-DF2": 11.0, "RPBE": 10.4}, "spread_in_decades": 0.6}]}]}, "states": {"about": "All of these are r²SCAN+rVV10's, unless a key names another method. An atom's number is its place in the cell, and a bonded neighbour is any atom within about 1.3 times the sum of the covalent radii, which at a saddle can be a mere contact. Energies count from the surface before the step, with any arriving gas far away. An imaginary wavenumber is from DFT's curvature along a direction that the optimiser's model gave, so its size is roughly a lower limit. Stiff vibrations are the harmonic ones above 1300 cm⁻¹, of the atoms around the reacting bonds alone. A slab's gap and edges are those of the whole thin slab at its k-points, surface states and underside included, so they aren't the material's own. Where a molecule has no bound empty level, its LUMO is a state of its box. The dipole is the whole cell's, and is positive where its positive end is on top. Bader's charges are from VASP's smooth valence density, in basins that critic2 found, and in tests lay up to 0.23 e from those of our DFT code (about 6% of Si's, and 10% of H's). ", "in_order": [{"state": "the surface before the step", "is": "a minimum", "bonded_neighbours_Å": {"Ga101": "O110 1.73, O113 1.80, O99 1.84", "O115": "Ga103 1.80, Ga107 1.88, Ga85 2.13"}, "bader_charges_e": {"Ga101": 1.8, "O115": -1.23}, "gap_eV": {"r²SCAN+rVV10": 1.87, "HSE06-D3(BJ)": 3.06}, "band_edges_from_the_vacuum_eV": {"r²SCAN+rVV10": {"highest_filled": -6.44, "lowest_empty": -4.57}, "HSE06-D3(BJ)": {"highest_filled": -7.21, "lowest_empty": -4.16}}, "dipole_e_Å": -0.03}, {"state": "the arriving gas", "is": "a molecule of CHF₃", "lengths_Å": {"F123–C121": 1.34}, "stiff_vibrations_per_cm": [1368, 1372, 3106], "bonded_neighbours_Å": {"C121": "H122 1.09, F123 1.34, F125 1.34, F124 1.34", "F123": "C121 1.34"}, "bader_charges_e": {"C121": 1.88, "F123": -0.67}, "homo_lumo_gap_eV": {"r²SCAN+rVV10": 9.81, "HSE06-D3(BJ)": 10.62}}, {"state": "the path's start", "is": "a minimum", "energy_eV": -0.69, "lengths_Å": {"F123–C121": 1.42, "Ga101–F123": 2.17, "O115–C121": 3.1}, "stiff_vibrations_per_cm": [1335, 1359, 3170], "bonded_neighbours_Å": {"Ga101": "O110 1.74, O113 1.81, O99 1.85, F123 2.17", "O115": "Ga103 1.80, Ga107 1.88, Ga85 2.19", "C121": "H122 1.09, F125 1.32, F124 1.32, F123 1.42", "F123": "C121 1.42, Ga101 2.17"}, "bader_charges_e": {"Ga101": 1.87, "O115": -1.24, "C121": 1.75, "F123": -0.68, "sum over the atoms from the gas": 0.0}, "gap_eV": {"r²SCAN+rVV10": 1.89, "HSE06-D3(BJ)": 3.08}, "dipole_e_Å": 0.08}, {"state": "the saddle", "is": "a saddle", "energy_eV": 0.06, "lengths_Å": {"F123–C121": 1.94, "Ga101–F123": 1.9, "O115–C121": 2.99}, "imaginary_wavenumber_per_cm": 301, "stiff_vibrations_per_cm": [1353, 1408], "bonded_neighbours_Å": {"Ga101": "O110 1.76, O113 1.83, O99 1.88, F123 1.90", "O115": "Ga103 1.81, Ga107 1.87, Ga85 2.10", "C121": "F125 1.30, F124 1.30", "F123": "Ga101 1.90"}, "bader_charges_e": {"Ga101": 1.92, "O115": -1.24, "C121": 1.42, "F123": -0.7, "sum over the atoms from the gas": -0.05}, "gap_eV": {"r²SCAN+rVV10": 1.89, "HSE06-D3(BJ)": 3.07}, "dipole_e_Å": 0.15, "other_bonds_since_the_reactants": "O90–Ga104 and O111–H122 formed, and C121–H122 parted"}, {"state": "the path's end", "is": "a minimum", "energy_eV": -0.25, "lengths_Å": {"F123–C121": 2.54, "Ga101–F123": 1.98, "O115–C121": 3.2}, "stiff_vibrations_per_cm": [2990], "bonded_neighbours_Å": {"Ga101": "O110 1.77, O113 1.82, O99 1.87, F123 1.98", "O115": "Ga103 1.85, Ga107 1.85, Ga85 2.03", "C121": "F125 1.29, F124 1.29", "F123": "Ga103 1.96, Ga101 1.98"}, "bader_charges_e": {"Ga101": 1.9, "O115": -1.26, "C121": 1.38, "F123": -0.75, "sum over the atoms from the gas": -0.04}, "gap_eV": {"r²SCAN+rVV10": 1.86, "HSE06-D3(BJ)": 3.04}, "dipole_e_Å": 0.31, "other_bonds_since_the_reactants": "O90–Ga104, Ga103–F123 and O111–H122 formed, and C121–H122 parted"}]}, "structures": {"about": "Positions in Å of the reacting groups and the atoms that hold them, with the vacuum along +z. The minima and saddles are r²SCAN+rVV10's. The slab is periodic in its plane, so two bonded atoms may be printed a cell apart.", "the path's start": "Ga85 4.48 -1.89 12.31; O99 4.24 0.04 12.25; Ga101 4.35 1.31 13.58; Ga103 1.42 -1.47 13.46; Ga107 2.87 -4.16 13.42; O110 5.97 1.92 13.84; O111 5.60 -1.97 13.81; O113 2.83 2.28 13.75; O115 2.97 -2.32 13.84; C121 4.40 -0.80 16.13; H122 4.51 -1.71 15.55; F123 3.74 0.15 15.31; F124 5.56 -0.26 16.47; F125 3.63 -0.92 17.20", "the saddle": "Ga85 4.39 -1.90 12.26; O99 4.23 0.01 12.24; Ga101 4.22 1.19 13.70; Ga103 1.54 -1.28 13.61; Ga107 2.85 -4.16 13.39; O110 5.84 1.85 13.87; O111 5.61 -2.04 13.77; O113 2.78 2.32 13.71; O115 3.00 -2.33 13.76; C121 4.61 -1.15 15.99; H122 5.20 -1.66 14.78; F123 3.43 0.02 14.98; F124 5.12 -0.23 16.75; F125 3.67 -1.74 16.65", "the path's end": "Ga85 4.37 -1.92 12.23; O99 4.22 -0.01 12.25; Ga101 4.11 1.16 13.70; Ga103 1.68 -1.08 13.75; Ga107 2.84 -4.14 13.37; O110 5.76 1.73 13.95; O111 5.68 -2.10 13.74; O113 2.74 2.37 13.72; O115 3.04 -2.33 13.71; C121 4.65 -1.20 16.23; H122 5.35 -1.74 14.61; F123 2.93 0.01 14.80; F124 4.81 -0.13 16.95; F125 3.74 -1.90 16.83"}, "notes_on_the_results": {"doubts": ["By the path's end, C121–H122 parted too. The search didn't ask for that, and the energies include it."]}, "run_times": ["search for the step's paths with the learned potential PET-MAD and D3(BJ) (125 atoms): 2,293 s on 16 vCPUs (AMD EPYC).", "starts for a second search with the learned potential PET-MAD and D3(BJ) (125 atoms): 367 s on 8 vCPUs (AMD EPYC).", "searches for saddles and their ends with a learned potential, and not DFT (125 atoms): 45 s on one shared H100.", "single points on a second search's paths with the learned potential PET-MAD and D3(BJ) (125 atoms): 66 s on 4 vCPUs (Intel Xeon).", "r²SCAN+rVV10 relaxation in VASP, with the learned potential PET-MAD choosing the steps, 8 runs (120 to 125 atoms): 808 to 5,018 s each on 32 vCPUs (AMD EPYC, Intel Xeon).", "r²SCAN+rVV10 single point in VASP, after a rough start in RPBE, 16 runs (120 to 125 atoms): 568 to 1,212 s each on 32 vCPUs (AMD EPYC, Intel Xeon).", "r²SCAN+rVV10 relaxation of a molecule in VASP, with the learned potential PET-MAD choosing the steps (5 atoms): 305 s on 8 vCPUs (AMD EPYC).", "r²SCAN+rVV10 single point of a molecule in VASP, after a rough start in RPBE, 2 runs (5 atoms): 37 to 122 s each on 8 vCPUs (AMD EPYC).", "r²SCAN+rVV10 search for saddles and their ends in VASP, with the learned potential PET-MAD choosing the steps (125 atoms): 23,662 s on 32 vCPUs (Intel Xeon).", "rev-vdW-DF2 single point in VASP, after a rough start in RPBE, 5 runs (120 to 125 atoms): 418 to 780 s each on 16 vCPUs (AMD EPYC, Intel Xeon).", "RPBE single point in VASP, after a rough start in RPBE, 5 runs (120 to 125 atoms): 297 to 602 s each on 16 vCPUs (AMD EPYC, Intel Xeon).", "HSE06-D3(BJ) single point in VASP, after a rough start in RPBE, 5 runs (120 to 125 atoms): 1,409 to 2,295 s each on 32 vCPUs (AMD EPYC, Intel Xeon).", "rev-vdW-DF2 single point of a molecule in VASP, after a rough start in RPBE (5 atoms): 44 s on 8 vCPUs (Intel Xeon).", "RPBE single point of a molecule in VASP, after a rough start in RPBE (5 atoms): 19 s on 8 vCPUs (Intel Xeon).", "HSE06-D3(BJ) single point of a molecule in VASP, after a rough start in RPBE (5 atoms): 35 s on 8 vCPUs (Intel Xeon).", "r²SCAN+rVV10 force constants by finite differences in VASP, 4 runs (120 to 125 atoms): 8,477 to 25,742 s each on 32 vCPUs (Intel Xeon).", "r²SCAN+rVV10 force constants by finite differences in VASP (5 atoms): 660 s on 8 vCPUs (AMD EPYC)."]}